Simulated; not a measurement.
{"formula": "Ni(NH3)2Cl2", "space_group": "C2/m", "property": "effective masses", "method": {"name": "r²SCAN+U+rVV10 without spin–orbit coupling or phonons, as the bare bands' conductivity masses, averaged over each edge's carriers at 300 K", "program": "The DFT code and BoltzTraP2 26.3.1"}, "notes": ["A carrier's mass is the harmonic mean over directions.", "The distance to the next band is the least at one k-point, among the states within 0.1 eV of the edge.", "The moments are held in their order, which a real crystal may have lost at 300 K. Another order, even of nearly the same energy, can halve or double a heavy mass.", "Values are capped at 50 mₑ. A heavier mass is only rough, and the interpolation's noise can make it far too light.", "These masses can depend strongly on the U, and with the same U two codes differed by a quarter in one of our tests. Real carriers in such a crystal may hop as small polarons, which are left out.", "The remaining notes are on the crystal's structure and ground state.", "In our tests on oxides of divalent Mn or Ni, the gap in r²SCAN with a U was mostly too narrow, by up to 1.8 eV.", "r²SCAN+U+rVV10 can choose the wrong magnetic order, or give one to a crystal that really has none."], "caution": "Some of these results are doubtful; see the notes after them.", "structure": {"cell": {"a": 7.917, "b": 7.888, "c": 3.64, "beta": 91.12}, "sites": [["Ni", "2a", 0, 0, 0], ["N", "4i", 0.2575, 0, 0.0069], ["H", "4i", 0.3064, 0, 0.7512], ["H", "8j", 0.1927, 0.3963, 0.863], ["Cl", "4h", 0, 0.2145, 0.5]], "relaxed_in": "r²SCAN+U+rVV10 (U = 2.4 eV on Ni)", "starting_structure": "a calculated one from the Alexandria database"}, "values": {"electron_mass_mₑ": 5.2, "electron_masses_by_direction_mₑ": {"along c": 2.1, "along b": 9.5, "along a": "over 50"}, "electron_density_of_states_mass_mₑ": 11, "effective_density_of_conduction_states_at_300_K_per_cm3": 8.8e+20, "distance_to_the_next_conduction_band_of_its_spin_eV": 0.47, "hole_mass_mₑ": 5.2, "hole_masses_by_direction_mₑ": {"at 3° from c": 3.1, "at 3° from the normal to the bc plane": 4.8, "along b": 24}, "hole_density_of_states_mass_mₑ": 10, "effective_density_of_valence_states_at_300_K_per_cm3": 8e+20, "distance_to_the_next_valence_band_of_its_spin_eV": 0.36}, "ground_state": {"method": "r²SCAN+U+rVV10", "program": "dft", "energy_above_hull_meV_per_atom": 0, "magnetic_order": "antiferromagnetic"}, "notes_on_the_results": {"notes": ["Electrons: 2.12 mₑ along c, 9.48 along b and 5000 along a, with a harmonic mean of 5.20. Their density-of-states mass, with all bands and valleys, is 10.7 mₑ. At the edge's own wavevector, the next band of its spin lies 0.75 eV higher. Among the states within 0.1 eV of the edge, that vertical distance falls to about 0.47 eV.", "The magnetic cell is twice as large as the crystal's primitive cell. That folds the bands, so the next band can be the same one, brought from another wavevector.", "The remaining notes are on the crystal's structure and ground state.", "The lowest calculated mixture of competing phases rests on the fitted energy of Ni, with which that metal's compounds are usually off by 0.1 eV for each of its atoms, and seldom by over 0.3. Alloys and other metal-rich compounds of Ni are left out in r²SCAN+U+rVV10, and one of them might lower the mixture."], "on_the_method": {"known_error": "We have no test on magnets or on bands as narrow as its electrons' and holes', whose masses depend strongly on the functional and the U, and whose real carriers often hop as small polarons."}}, "run_times": {"this_property": ["r²SCAN+U+rVV10 single point with band energies, 6 runs (22 atoms, 160 k-points, spin-polarised): from 6 s (bands at 2 k-points) to 24 s (bands at 270 k-points) on 16 vCPUs, summing to 85 s.", "BoltzTraP2, band interpolation and Boltzmann transport (22 atoms, 8 bands, 435 irreducible k-points): 7 s on 4 vCPUs (AMD EPYC).", "Together these used 23 vCPU-minutes."]}}